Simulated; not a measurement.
{"formula": "Rb3CdNi2F9", "space_group": "P-3m1", "property": "effective masses", "method": {"name": "r²SCAN+U without spin–orbit coupling or phonons, as the bare bands' conductivity masses, averaged over each edge's carriers at 300 K", "program": "The DFT code and BoltzTraP2 26.3.1"}, "notes": ["A carrier's mass is the harmonic mean over directions.", "The distance to the next band is the least at one k-point, among the states within 0.1 eV of the edge.", "The moments are held in their order, which a real crystal may have lost at 300 K. Another order, even of nearly the same energy, can halve or double a heavy mass.", "Values are capped at 50 mₑ. A heavier mass is only rough, and the interpolation's noise can make it far too light.", "These masses can depend strongly on the U, and with the same U two codes differed by a quarter in one of our tests. Real carriers in such a crystal may hop as small polarons, which are left out.", "The remaining notes are on the crystal's structure and ground state.", "In our tests on five chlorides and bromides, the gap in r²SCAN with a U was up to 1.5 eV too narrow. We have tested no fluoride, whose gap may be several eV too narrow.", "r²SCAN+U can choose the wrong magnetic order, or give one to a crystal that really has none."], "caution": "Some of these results are doubtful; see the notes after them.", "structure": {"cell": {"a": 5.908, "c": 7.259}, "sites": [["Rb", "1a", 0, 0, 0], ["Rb", "2d", "1/3", "2/3", 0.3296], ["Cd", "1b", 0, 0, 0.5], ["Ni", "2d", "1/3", "2/3", 0.8432], ["F", "3e", 0.5, 0, 0], ["F", "6i", 0.175, 0.825, 0.6795]], "relaxed_in": "r²SCAN+U (U = 2.4 eV on Ni)", "starting_structure": "a calculated one from the Alexandria database"}, "values": {"electron_mass_mₑ": 2.9, "electron_masses_by_direction_mₑ": {"in the ab plane": 2.6, "along c": 3.5}, "electron_density_of_states_mass_mₑ": 3.1, "effective_density_of_conduction_states_at_300_K_per_cm3": 1.3e+20, "conduction_bottom_at": "Γ", "distance_to_the_next_conduction_band_of_its_spin_eV": 0.23, "hole_mass_mₑ": "over 50", "hole_masses_by_direction_mₑ": {"in the ab plane": "over 50", "along c": "over 50"}, "hole_density_of_states_mass_mₑ": "over 50", "valence_top_at": "A", "distance_to_the_next_valence_band_of_its_spin_eV": 0.0}, "ground_state": {"method": "r²SCAN+U", "program": "dft", "energy_above_hull_meV_per_atom": 0, "magnetic_order": "antiferromagnetic"}, "notes_on_the_results": {"notes": ["The valence band comes within 0.02 eV of its top at Γ too.", "Holes, whose edge lies at A: 100 mₑ in the ab plane and 160 along c, with a harmonic mean of 110. Their band comes within 0.02 eV of that edge at Γ, where the gap counts as direct. Their density-of-states mass, with all bands and valleys, is 62 mₑ. Two bands of one spin meet at the edge, to within 5 meV."], "on_the_method": {"known_error": "We have no test on magnets or on bands as narrow as its holes', whose masses depend strongly on the functional and the U, and whose real carriers often hop as small polarons."}}, "run_times": {"this_property": ["r²SCAN+U single point with band energies, 6 runs (15 atoms, 240 k-points, spin-polarised): from 11 s (bands at 38 k-points) to 1.9 min (bands at 320 k-points) on 16 vCPUs, summing to 5.8 min.", "BoltzTraP2, band interpolation and Boltzmann transport (15 atoms, 16 bands, 372 irreducible k-points): 7 s on 4 vCPUs (AMD EPYC).", "Together these used 94 vCPU-minutes."]}}